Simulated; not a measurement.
{"formula": "PtO2(O2)", "space_group": "C2/m", "property": "effective masses", "method": {"name": "r²SCAN+rVV10 without spin–orbit coupling or phonons, as the bare bands' conductivity masses, averaged over each edge's carriers at 300 K", "program": "The DFT code and BoltzTraP2 26.3.1", "known_error": "We have no test on magnets or on bands as narrow as its holes', whose masses depend strongly on the functional, and whose real carriers often hop as small polarons."}, "notes": ["The layers lie in the ab plane.", "A carrier's mass is the harmonic mean over directions.", "The distance to the next band is the least at one k-point, among the states within 0.1 eV of the edge.", "The masses are averaged over magnetic domains.", "The moments are held in their order, which a real crystal may have lost at 300 K. Another order, even of nearly the same energy, can halve or double a heavy mass.", "Values are capped at 50 mₑ. A heavier mass is only rough, and the interpolation's noise can make it far too light.", "The remaining notes are on the crystal's structure and ground state.", "Where the moments lie on non-metals, the gap in r²SCAN+rVV10 can be far narrower than a hybrid functional's.", "r²SCAN+rVV10 can choose the wrong magnetic order, or give one to a crystal that really has none."], "caution": "Some of these results are doubtful; see the notes after them.", "structure": {"cell": {"a": 5.393, "b": 3.108, "c": 8.549, "beta": 113.76}, "sites": [["Pt", "2a", 0, 0, 0], ["O", "4i", 0.0699, 0, 0.5751], ["O", "4i", 0.4098, 0, 0.12]], "relaxed_in": "r²SCAN+rVV10", "starting_structure": "a calculated one from the Alexandria database"}, "values": {"electron_mass_mₑ": 2.9, "electron_masses_by_direction_mₑ": {"along b": 2.2, "at 5° from a": 2.3, "at 5° from the normal to the ab plane": 6.6}, "electron_mass_within_layers_mₑ": 2.3, "electron_density_of_states_mass_mₑ": 8.0, "effective_density_of_conduction_states_at_300_K_per_cm3": 5.6e+20, "distance_to_the_next_conduction_band_of_its_spin_eV": 0.02, "hole_mass_mₑ": 4.3, "hole_masses_by_direction_mₑ": {"along b": 2.8, "along a": 2.9, "normal to the ab plane": "over 50"}, "hole_mass_within_layers_mₑ": 2.9, "hole_density_of_states_mass_mₑ": 16, "effective_density_of_valence_states_at_300_K_per_cm3": 1.6e+21, "distance_to_the_next_valence_band_of_its_spin_eV": 0.19}, "ground_state": {"method": "r²SCAN+rVV10", "program": "dft", "energy_above_hull_meV_per_atom": 56, "magnetic_order": "antiferromagnetic"}, "notes_on_the_results": {"notes": ["Holes: 2.84 mₑ along b, 2.89 along a and 280 normal to the ab plane, with a harmonic mean of 4.28. Within the layers the mass runs from 2.84 mₑ along b to 2.89 along a, with a harmonic mean of 2.87. Their density-of-states mass, with all bands and valleys, is 16.1 mₑ. At the edge's own wavevector, the next band of its spin lies 0.30 eV lower. Among the states within 0.1 eV of the edge, that vertical distance falls to about 0.19 eV.", "The gap of these bands, 2.05 eV, is well under HSE06's, 3.42, so their edges may be other states than the real ones, or have other shapes.", "The magnetic cell is twice as large as the crystal's primitive cell. That folds the bands, so the next band can be the same one, brought from another wavevector.", "A check of the slopes at some points suggests that the interpolation makes the electrons about 9% too light.", "The remaining notes are on the crystal's structure and ground state.", "In its magnetic order, a distortion strains the crystal by up to 1.1% and shifts atoms by up to 0.06 Å, which is averaged out in the structure that is given."]}, "run_times": {"this_property": ["r²SCAN+rVV10 single point with band energies, 6 runs (10 atoms, 288 k-points, spin-polarised): from 12 s (bands at 2 k-points) to 24 s (bands at 320 k-points) on 16 vCPUs (AMD EPYC), summing to 1.9 min.", "BoltzTraP2, band interpolation and Boltzmann transport (10 atoms, 12 bands, 739 irreducible k-points): 26 s on 4 vCPUs (AMD EPYC).", "Together these used 32 vCPU-minutes."]}}